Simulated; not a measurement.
{"formula": "AcPuN3", "space_group": "C2/m", "property": "effective masses", "method": {"name": "r²SCAN without spin–orbit coupling or phonons, as the bare bands' conductivity masses, averaged over each edge's carriers at 300 K", "program": "The DFT code and BoltzTraP2 26.3.1", "known_error": "We have no test on magnets or on bands as narrow as its electrons', whose masses depend strongly on the functional, and whose real carriers often hop as small polarons."}, "notes": ["A carrier's mass is the harmonic mean over directions.", "The distance to the next band is the least at one k-point, among the states within 0.1 eV of the edge.", "The moments are held in their order, which a real crystal may have lost at 300 K. Another order, even of nearly the same energy, can halve or double a heavy mass.", "In reality an actinide's 5f bands are much changed by spin–orbit coupling and by correlation, which are left out, so the figures for any edge that is made of them are only a rough guide.", "The remaining notes are on the crystal's structure and ground state.", "A partly filled 5f shell has several states in r²SCAN, and a calculation can end in one that is up to 0.1 eV per atom above the lowest, with another gap and another ranking of the magnetic orders.", "r²SCAN puts the filled 5f levels of plutonium too high and the empty ones too low, so the real gap may be much wider than r²SCAN's.", "The ground state's two gaps alone don't show whether spin–orbit coupling has inverted the bands.", "With spin–orbit coupling a gap in r²SCAN is usually too narrow, unless the bands are inverted, so it needn't be nearer the real one than the gap without.", "r²SCAN can choose the wrong magnetic order, or give one to a crystal that really has none."], "caution": "Some of these results are doubtful; see the notes after them.", "values": {"electron_mass_mₑ": 4.0, "electron_masses_by_direction_mₑ": {"at 4° from c": 2.6, "along b": 5.4, "at 4° from the normal to the bc plane": 5.5}, "electron_density_of_states_mass_mₑ": 4.7, "effective_density_of_conduction_states_at_300_K_per_cm3": 2.5e+20, "distance_to_the_next_conduction_band_of_its_spin_eV": 0.05, "hole_mass_mₑ": 2.9, "hole_masses_by_direction_mₑ": {"along b": 1.1, "at 3° from c": 11, "at 3° from the normal to the bc plane": 35}, "hole_density_of_states_mass_mₑ": 5.8, "effective_density_of_valence_states_at_300_K_per_cm3": 3.5e+20, "distance_to_the_next_valence_band_of_its_spin_eV": 0.06}, "structure": {"cell": {"a": 10.25, "b": 6.003, "c": 6.144, "beta": 124.44}, "sites": [["Ac", "4i", 0.2472, 0, 0.7363], ["Pu", "2a", 0, 0, 0], ["Pu", "2d", 0, 0.5, 0.5], ["N", "4i", 0.2212, 0, 0.1485], ["N", "8j", 0.044, 0.2633, 0.3095]], "relaxed_in": "r²SCAN", "starting_structure": "a calculated one from the Alexandria database"}, "ground_state": {"method": "r²SCAN", "program": "dft", "energy_above_hull_meV_per_atom": 0, "magnetic_order": "antiferromagnetic", "kind_of_order_is_decided_in_this_method": false}, "notes_on_the_results": {"notes": ["The gap of these bands, 0.65 eV, is well under HSE06's, 1.72, so their edges may be other states than the real ones, or have other shapes.", "The magnetic cell is twice as large as the crystal's primitive cell. That folds the bands, so the next band can be the same one, brought from another wavevector.", "The remaining notes are on the crystal's structure and ground state.", "The ground state's moments on plutonium are the spins alone, without the orbital moments that spin–orbit coupling brings. The real moments on plutonium, and their order, may be quite different, or they may vanish."]}, "run_times": {"this_property": ["r²SCAN single point with band energies, 6 runs (20 atoms, 126 k-points, spin-polarised): from 60 s (bands at 63 k-points) to 8.0 min (bands at 320 k-points) on 16 vCPUs (Intel Xeon), summing to 24 min.", "BoltzTraP2, band interpolation and Boltzmann transport (20 atoms, 14 bands, 576 irreducible k-points): 6 s on 4 vCPUs (AMD EPYC).", "Together these used 6.5 vCPU-hours."]}}